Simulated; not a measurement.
{"formula": "SrPd2Cu3", "space_group": "P6/mmm", "property": "surface energy and work function", "of": {"face": "(1 0 -1 0)", "termination": "half a plane of SrCu, with Pd at 1.52 Å beneath it as cut"}, "method": {"name": "r²SCAN on a slab", "program": "dft", "known_error": "In our r²SCAN tests, work functions were 0.2 eV too low on average and up to 0.7 (37 faces of 16 crystals), and five elements' mean surface energies within 21% of measurement; compounds' are untested."}, "notes": ["The surface stress is rough: in our test on one face of a metal, it went from 0.8 to 1.9 N/m with the mesh and the thickness.", "The cut leaves half of one plane on each side, and a face that ends in a whole plane can have very different values.", "The slab is bare and stoichiometric. A learned potential (PET-OMat) chose its cut and starting positions, from which r²SCAN relaxed it. A reconstruction may have been missed, and no other thickness was tried."], "values": {"surface_energy_J_per_m2": 1.33, "work_function_eV": 2.62, "tensile_surface_stress_averaged_over_directions_N_per_m": 1.2, "outer_atoms_move_out_from_slab_middle_A": {"Cu": -0.27, "Sr": -0.14}}, "structure": {"cell": {"a": 5.256, "c": 4.203}, "sites": [["Sr", "1a", 0, 0, 0], ["Pd", "2c", "1/3", "2/3", 0], ["Cu", "3g", 0.5, 0, 0.5]], "relaxed_in": "r²SCAN", "starting_structure": "a calculated one from the Open Quantum Materials Database", "slab": {"atoms": 36, "thickness_A": 13.7, "surface_cell": {"a": 6.73, "b": 6.73, "gamma": 77.3}}}, "ground_state": {"method": "r²SCAN", "program": "dft", "energy_above_hull_meV_per_atom": 28, "magnetic_order": "none"}, "notes_on_the_results": {"notes": ["The cut breaks 27.2 Sr–Cu (3.36 Å), 13.6 Sr–Pd (3.03 Å), 9.1 Cu–Cu (2.63 Å), 9.1 Pd–Cu (2.59 Å) and 4.5 Pd–Pd (3.03 Å) bonds per nm², for the two new faces together.", "Another cut of this face gives 1.26 J/m², as the mean of its two sides."]}, "run_times": {"this_property": ["The learned potential PET-OMat, first guess at the structure, which DFT may not use (6 atoms): 9 s on 4 vCPUs (AMD EPYC).", "The learned potential PET-OMat, screening and relaxations of candidate slabs, 4 runs (at most 112 atoms): from 45 s (1 face) to 2.4 min (12 faces) on 16 vCPUs, summing to 4.8 min.", "r²SCAN relaxation in a fixed cell, 6 runs (cell with vacuum): from 13 s (24 atoms, 49 k-points, 4 steps) to 2.6 min (60 atoms, 24 k-points, 4 steps) on 16 vCPUs, summing to 7.3 min.", "r²SCAN single point, 8 runs: from 20 s (18 atoms, 143 k-points, cell with vacuum) to 3.0 min (60 atoms, 54 k-points, cell with vacuum) on 16 vCPUs (AMD EPYC), summing to 9.4 min.", "r²SCAN single point, 3 runs (6 atoms): from 16 s (1,936 k-points) to 57 s (2,541 k-points) on 4 vCPUs (AMD EPYC), summing to 2.0 min.", "Together these used 5.9 vCPU-hours.", "These runs were for 6 cuts of its faces together."]}}